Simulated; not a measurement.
{"material": "amorphous Si₅₈Mg₂₁P₂₁ oxide", "nominal_atomic_percent": {"Mg": 7.25, "O": 65.46, "P": 7.25, "Si": 20.03}, "how_its_cells_were_made": "The learned potential PET-MAD-S 1.6 cooled 6 melts of about 101 atoms (starting temperature 3800 to 4300 K) at 83 to 95 K/ps, with its pressure corrected to DFT's, to 45% of their starting temperature, and then to 300 K in a few ps. VASP, in r²SCAN+rVV10 without spin, then relaxed each glass's atoms and volume at 0 K. Springs kept the hot anions from pairing. So fast a quench leaves more disorder than a real glass has, and the composition may really crystallise or unmix.", "cell": "Number 6 of 6. One cell's values scatter about the glass's.", "atoms_in_the_cell": {"Mg": 7, "O": 67, "P": 8, "Si": 20}, "structure": {"method": "A learned potential's quench, last relaxed in r²SCAN+rVV10 by our DFT code.", "cubic_cell_side_angstrom": 11.094, "positions_angstrom": {"Mg": [[7.54, 2.21, 5.41], [7.52, 8.33, 3.44], [6.69, 10.87, 0.68], [10.2, 0.66, 10.39], [4.91, 1.48, 6.88], [5.41, 9.11, 9.15], [10.75, 8.62, 3.07]], "O": [[0.03, 6.08, 8.31], [10.0, 6.02, 5.88], [3.83, 1.43, 2.85], [3.19, 1.68, 5.67], [8.36, 3.5, 8.47], [2.31, 6.77, 9.29], [6.36, 2.8, 6.82], [7.63, 5.03, 6.49], [5.86, 9.26, 4.52], [9.96, 9.78, 8.96], [3.47, 7.7, 0.17], [1.04, 0.09, 10.84], [0.86, 2.82, 5.06], [7.44, 9.2, 9.05], [6.85, 4.79, 1.98], [5.36, 9.49, 0.22], [9.18, 8.12, 10.56], [3.26, 4.2, 4.97], [4.45, 5.4, 2.73], [7.66, 0.18, 5.02], [2.49, 3.72, 2.56], [8.67, 4.72, 4.03], [1.49, 6.68, 6.14], [6.99, 2.72, 3.69], [8.87, 3.21, 1.92], [2.1, 6.12, 3.74], [9.53, 1.31, 8.74], [3.42, 10.16, 4.27], [11.04, 2.21, 2.68], [6.08, 4.74, 8.71], [9.2, 9.39, 3.98], [2.17, 3.56, 7.22], [2.43, 2.13, 0.6], [9.38, 10.25, 6.56], [6.63, 10.79, 2.61], [5.2, 7.21, 9.07], [1.48, 4.31, 9.62], [9.17, 2.29, 6.43], [7.68, 7.81, 1.61], [10.79, 3.32, 7.99], [3.51, 7.71, 4.99], [4.76, 3.24, 1.29], [7.76, 7.06, 4.8], [4.47, 2.22, 8.72], [4.43, 8.37, 2.55], [5.28, 11.03, 8.33], [11.06, 4.4, 1.6], [3.36, 9.07, 9.06], [1.56, 1.8, 9.14], [5.17, 0.7, 4.87], [5.12, 5.47, 0.06], [2.81, 9.92, 1.24], [8.61, 10.55, 10.86], [10.25, 0.68, 4.56], [0.09, 9.69, 1.6], [9.25, 5.81, 0.71], [10.93, 6.81, 2.29], [3.62, 0.4, 10.17], [1.72, 0.69, 3.9], [0.46, 6.18, 11.04], [1.35, 8.67, 10.53], [10.47, 2.34, 0.25], [10.68, 8.28, 7.11], [7.35, 6.35, 10.33], [0.7, 10.55, 7.41], [1.12, 8.35, 4.33], [6.0, 1.08, 10.5]], "P": [[2.71, 8.11, 9.96], [2.02, 7.27, 4.79], [10.56, 9.79, 7.46], [8.67, 9.4, 9.85], [4.93, 0.97, 9.44], [10.33, 2.98, 1.57], [9.43, 2.53, 7.88], [10.69, 5.88, 1.19]], "Si": [[3.14, 4.86, 3.49], [8.2, 7.07, 0.35], [8.45, 5.77, 5.3], [1.03, 5.83, 9.55], [9.18, 10.64, 4.97], [11.05, 6.73, 6.83], [3.39, 2.57, 1.81], [2.23, 1.15, 10.44], [0.43, 1.56, 4.11], [3.39, 0.71, 4.26], [1.3, 9.82, 0.64], [5.32, 4.75, 1.47], [4.32, 8.87, 4.08], [7.01, 4.04, 7.62], [4.13, 8.95, 1.06], [5.87, 5.98, 9.76], [7.76, 3.88, 2.98], [6.3, 10.88, 4.14], [1.24, 3.2, 8.48], [2.33, 3.08, 5.7]]}}, "density": {"method": "The volume that VASP's r²SCAN+rVV10 gave after the learned potential's quench.", "known_error": "It was 4% from the measured density (root mean square) in 45 oxide glasses and dense films.", "g_per_cm3": 2.5}, "thermal_conductivity": {"method": "Calculated by the harmonic theory of Allen and Feldman, in r²SCAN+rVV10 without spin, by our plane-wave PAW DFT code. That relaxed the cell's atoms again at its volume, to 0.003 eV/Å, and found its force constants by perturbation theory, at 500 eV and Γ. They were interpolated to 4×4×4 wavevectors, with the long-ranged forces of the Born charges. A mode's diffusivity sums its couplings to the others by the heat flux, and we gave that sum's delta function a Gaussian's standard deviation of 1.5 meV, which is four spacings of the lower half of the modes. The modes have Bose–Einstein statistics, and the structure is frozen at every temperature. Anharmonicity, the long free paths of sound waves, any electrons' heat and a film's interfaces are left out.", "known_error": "It usually reads low, and it failed its check on films. For about 55 bulk oxide glasses at room temperature, it gave a median 0.8 of the measured value, and 0.65 to 1.1 for eight in ten. About a quarter of those were measured as diffusivities, which we multiplied by our own heat capacities. For 19 oxide and nitride films the median was 0.8 too, but that range was 0.5 to 1.6, and it predicted the changes between one laboratory's films no better than assuming none. In–Zn and In–Ga–Zn oxides read 0.45 to 0.75, and no oxide of Hf or Zr could be checked. Other temperatures are nearly unchecked, and the cold values can be much lower still, as Si₃N₄'s was at 100 K.", "at_300_k_w_per_m_k": 0.871, "along_x_y_and_z_at_300_k_w_per_m_k": [0.828, 0.917, 0.867], "by_temperature_w_per_m_k": {"100 K": 0.446, "150 K": 0.614, "200 K": 0.728, "250 K": 0.81, "300 K": 0.871, "400 K": 0.954, "500 K": 1.01, "600 K": 1.04}}, "dielectric_response": {"method": "Perturbation theory in r²SCAN+rVV10 by our DFT code, on a shifted 2×2×2 mesh, with the ions' part from the harmonic modes at Γ. One soft mode can dominate that part in a cell.", "known_error": "These weren't themselves checked against measurements. In 356 oxide cells both constants were a median 2% above those of a method in VASP, whose static constant erred by about 25% against measured oxides. That one was 1.6 to 1.8 times too high for five of nine films with much La or Zr, and only 0.4 to 0.6 of the four highest measured constants, those of Nb₂O₅, SrTa₂O₆, LaLuO₃ and a bismuth borate.", "electronic_dielectric_constant": 2.32, "static_dielectric_constant": 4.93, "mean_born_charges_e": {"Mg": 2.05, "O": -1.59, "P": 3.45, "Si": 3.25}}, "run_times": ["r²SCAN+rVV10 relaxation, perturbation theory with a field and Allen–Feldman sums in our DFT code (102 atoms): 459 s on 16 vCPUs (AMD EPYC)."]}